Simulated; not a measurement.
{"property": "core-level binding energies and their shifts (XPS)", "surface": "θ-TaN(0001), with a full layer of NH in the places of the next N", "species": "What this step leaves on the surface.", "step": "Ligand's substitution by a radical, on θ-TaN(0001), with a full layer of NH in the places of the next N: first TaCl₅ binds at N–H and loses Cl as HCl; and in this step the radical NH₂ replaces the grafted group's Cl, which leaves as a radical", "equation": "N–TaCl₄* + NH₂ → N–TaCl₃(NH₂)* + Cl", "notation": "A star marks what is bound to the surface. The atoms before a grafted atom count the surface's hydrogens that its ligands have taken, and it may be bonded to more.", "molecules": ["TaCl₅, tantalum pentachloride", "NH₂, amino radical"], "structure_from": "r²SCAN+rVV10 in our DFT code relaxed it, after a search with a learned potential. In that functional the step's energy is +0.45 eV, where a negative one is downhill. That doesn't show that the step occurs, and the product may have lower forms.", "series": ["Core levels after a step on θ-TaN(0001), with a full layer of NH in the places of the next N: first TaL₅ binds at N–H and loses L as HL; and in this step the radical NH₂ replaces the grafted group's L, which leaves as a radical, changing the ligand L", "Core levels after a step on θ-TaN(0001), with a full layer of NH in the places of the next N: first TaCl₅ binds at N–H and loses Cl as HCl; and in this step the radical R replaces the grafted group's Cl, which leaves as a radical, changing the radical R"], "slab": "The slab was cut from the bulk crystal, with 7 atomic layers, and Ta outermost on both sides. The lowest 3 are held at the bulk's places. Here its cell has 49 Ta, 49 N, 13 H and 3 Cl in all, on 0.89 nm², which makes 1.12 of the added species per nm². θ-TaN has the structure of WC, and isn't the usual hexagonal phase, ε. Barrier films are mostly cubic or amorphous. The full, ordered layer is an idealised ending.", "definition": "A binding energy is the energy that takes one electron out of that atom's core shell, with the other electrons relaxed and the nuclei held, as in the main line of an X-ray photoelectron spectrum (XPS). It counts from the Fermi level. For a shift from a gas, the clean face's work function is added. A shift is this line less the other, so that a positive one is a higher binding energy. Its initial-state part is the change in the depth of the shell's Kohn–Sham level without a hole, and its final-state part is the rest, which is negative where the hole is better screened. Satellites, multiplets and vibrations are left out.", "method": "Plane-wave PAW DFT in VASP 6.6.1, in r²SCAN, RPBE and PBEsol, all on that one structure, with a cutoff of 450 eV, real-space projectors, Gaussian smearing of 0.15 eV, a shifted 3×3 mesh, and the Coulomb kernel cut off across the vacuum. The PAW files are Ta_pv, N_GW, H and Cl_GW. Each energy is the difference of two self-consistent total energies, with and without the hole (ΔSCF). The hole is spherical and has no spin, and the rest of the core is frozen. The runs have no spin. The electron goes to the Fermi level. Our own classical correction, for a charge and its mirror image with the calculated dipole, takes out the repulsion of the hole's periodic images. Charges are Bader's, from critic2, and count the hole's own. They're only a rough guide to a shift, since a hole makes its atom's basin swell, and the border between two atoms of one element moves easily. So a species' gain of Bader electrons overstates what the hole draws from the slab, most of all where its atom is bonded to the surface. A bond here is a distance within about 0.4 Å of the sum of two covalent radii.", "scale": "The calculation gives only differences, so each functional is made to match one measured line of each element, which no shift depends on: Ta 4f7/2 at 21.6 eV from the Fermi level in tantalum (as given by the X-Ray Data Booklet); Cl 2p3/2 at 207.39 eV in HCl gas (as given by Beach, 1985); N 1s at 405.52 eV in NH3 gas (as given by Jana and Herbert, 2023).", "known_errors": "Our lab check was on faces of metals, clean and with atoms or small molecules. r²SCAN missed 19 measured shifts of the substrate's own top atoms by 0.07 eV on average, or 20% of their mean size (RPBE by 0.06 eV and PBEsol by 0.06 eV), and by 0.1 at most, and had the right sign in 15 of the 15 of 0.2 eV or more. It missed 34 binding energies by 0.20 eV on average, or 0.05% (RPBE by 0.26 eV and PBEsol by 0.27 eV), and by 0.7 at most. In a change of those from one species or surface to another it missed by 0.29 eV, or 23% of the changes' mean size. That met our own marks. It had no case like this one, with such a species on this sort of substrate, so these values' errors may be larger. A transition metal's own line in a compound is less sure: r²SCAN missed 6 measured shifts of Ti, Cr, Fe and Co between gases by 0.45 eV on average, or 18% (HSE06 by 0.30 eV). The scale of Ta is set in a metallic crystal, and carries over to other materials less well. On such scales r²SCAN's binding energies of gases were off from measurements by -0.1 to +0.1 eV for Sn, -1.2 to -0.3 eV for Ti, -1.1 to -0.3 eV for Cr, +0.3 to +0.4 eV for Fe and +0.2 to +0.9 eV for Co (at most 0.3%), and no other element was tested. A distance between such a line and another element's has that error too, and shifts between like compounds should be surer. On the molecules by which we chose the PAW files, r²SCAN's shifts differed on average from those of all-electron PySCF, whose whole core relaxes, by 0.19 eV for Ta (6%; 3 molecules; 0.07 eV in the final-state part alone), 0.09 eV for Cl (3%; 7 molecules; 0.03 eV in the final-state part alone) and 0.04 eV for N (1%; 8 molecules; 0.02 eV in the final-state part alone). In tests on Al, Cu or Ru, a line moved by 0.02 eV on average and 0.07 at most with the holes twice as far apart, at the same coverage (6 holes, in PBEsol); by 0.01 eV on average and 0.02 at most with a finer k-mesh (6 holes, in PBEsol); by 0.04 eV on average and 0.14 at most with a cutoff of 600 eV and exact projectors (6 holes, in r²SCAN). At the top of a tall species the holes' distance moved one by 0.11 eV. No thicker slab of a metal was tested. No shift of a surface species from a free molecule was checked against measurements, and such a one also has the error of the face's vacuum level. The lines are for this coverage, and include the field of the species in the other cells. In three PBEsol tests outside metals, a quarter of the coverage moved a line by 0.14 to 0.37 eV, or 14 to 27% of the species' change to the vacuum level. A line also depends on its structure: bonds 0.02 Å shorter moved one molecule's Hf 4f by 0.22 eV.", "doubts_on_the_structure": ["Each line's atom is described by its bonds in the structure that was used."], "substrate": {"about": "Its own lines are of a hole in a supercell of 128 atoms of the bulk crystal, at the slab's calculated lattice. The scales' crystals have lattices of their own, so even a pure metal's line can differ a little from the one that sets its scale.", "doubt": "The levels in the clean slab's middle lie 0.4 eV higher than the bulk's, from the Fermi level in r²SCAN. So the slab is probably too thin, and its lines and shifts may be off by as much.", "binding_energy_eV": {"Ta 4f7/2": {"r²SCAN": 23.52, "RPBE": 23.37, "PBEsol": 23.3}, "N 1s": {"r²SCAN": 397.9, "RPBE": 398.02, "PBEsol": 398.23}}, "clean_face's_work_function_eV": {"r²SCAN": 2.96, "RPBE": 2.75, "PBEsol": 2.86}, "work_function_with_the_species_in_r²SCAN_eV": 4.58}, "lines": [{"line": "Ta 4f7/2", "atom": "Ta1", "which_is": "Ta in Cl3H2NTa, bonded to N and 3 Cl, and to N of the surface", "atoms_like_it_with_itself": 1, "bond_lengths_ang": {"N": [2.01], "Cl": [2.38, 2.38, 2.4], "surface N": [1.89]}, "height_over_the_clean_face's_outermost_heavy_atom_ang": 2.1, "binding_energy_eV": {"r²SCAN": 24.7, "RPBE": 24.39, "PBEsol": 24.3}, "shifts": [{"from": "the substrate's own line", "eV": {"r²SCAN": 1.17, "RPBE": 1.02, "PBEsol": 0.99}, "initial-state_part_in_r²SCAN_eV": 1.54, "final-state_part_in_r²SCAN_eV": -0.37}, {"from": "free TaCl5's Ta bonded to 5 Cl", "eV": {"r²SCAN": -6.19, "RPBE": -6.17, "PBEsol": -6.09}, "initial-state_part_in_r²SCAN_eV": -3.23, "final-state_part_in_r²SCAN_eV": -2.96}], "in_r²SCAN": {"bader_charge_without_and_with_the_hole_e": [2.5, 2.05], "species'_gain_of_bader_electrons_with_the_hole": 1.18, "correction_for_the_hole's_images_already_included_eV": 0.0}}, {"line": "Cl 2p3/2", "atom": "Cl2", "which_is": "Cl in Cl3H2NTa, bonded to Ta", "atoms_like_it_with_itself": 3, "bond_lengths_ang": {"Ta": [2.4]}, "hydrogen_bonds": ["accepted from N, 2.53 Å from the H", "accepted from N, 2.32 Å from the H"], "height_over_the_clean_face's_outermost_heavy_atom_ang": 2.9, "binding_energy_eV": {"r²SCAN": 198.78, "RPBE": 198.83, "PBEsol": 198.86}, "shifts": [{"from": "free TaCl5's Cl bonded to Ta (the mean of 5 such atoms, at 205.97 eV in r²SCAN, which lie from 205.54 to 206.26)", "eV": {"r²SCAN": -4.23, "RPBE": -4.28, "PBEsol": -4.24}, "initial-state_part_in_r²SCAN_eV": -2.56, "final-state_part_in_r²SCAN_eV": -1.67}], "in_r²SCAN": {"bader_charge_without_and_with_the_hole_e": [-0.62, 0.02], "species'_gain_of_bader_electrons_with_the_hole": 0.65, "range_of_the_like_atoms'_initial-state_shifts_from_this_one_eV": [-0.03, 0.13], "correction_for_the_hole's_images_already_included_eV": -0.06}}, {"line": "N 1s", "atom": "N3", "which_is": "N in Cl3H2NTa, bonded to 2 H and Ta", "atoms_like_it_with_itself": 1, "bond_lengths_ang": {"H": [1.01, 1.01], "Ta": [2.01]}, "hydrogen_bonds": ["accepted from N, 1.99 Å from the H"], "height_over_the_clean_face's_outermost_heavy_atom_ang": 2.7, "binding_energy_eV": {"r²SCAN": 397.92, "RPBE": 397.93, "PBEsol": 398.01}, "shifts": [{"from": "the substrate's own line", "eV": {"r²SCAN": 0.02, "RPBE": -0.09, "PBEsol": -0.22}, "initial-state_part_in_r²SCAN_eV": -1.24, "final-state_part_in_r²SCAN_eV": 1.26}, {"from": "free NH3's N bonded to 3 H", "eV": {"r²SCAN": -4.64, "RPBE": -4.84, "PBEsol": -4.65}, "initial-state_part_in_r²SCAN_eV": -0.93, "final-state_part_in_r²SCAN_eV": -3.71}], "in_r²SCAN": {"bader_charge_without_and_with_the_hole_e": [-1.33, -1.24], "species'_gain_of_bader_electrons_with_the_hole": 0.69, "correction_for_the_hole's_images_already_included_eV": -0.06}}, {"line": "N 1s", "atom": "N4", "which_is": "surface N bonded to 3 Ta, and to Ta of the species", "atoms_like_it_with_itself": 1, "bond_lengths_ang": {"Ta": [2.18, 2.19, 2.19], "species Ta": [1.89]}, "height_over_the_clean_face's_outermost_heavy_atom_ang": 0.2, "binding_energy_eV": {"r²SCAN": 396.57, "RPBE": 396.68, "PBEsol": 396.9}, "shifts": [{"from": "the substrate's own line", "eV": {"r²SCAN": -1.33, "RPBE": -1.35, "PBEsol": -1.33}, "initial-state_part_in_r²SCAN_eV": -1.31, "final-state_part_in_r²SCAN_eV": -0.02}], "in_r²SCAN": {"bader_charge_without_and_with_the_hole_e": [-1.5, -1.28], "correction_for_the_hole's_images_already_included_eV": -0.01}}], "agreement_of_the_functionals": {"shifts_whose_sign_they_agree_on": 5, "shifts_whose_sign_they_disagree_on": 0, "other_shifts_within_0.1_eV_of_zero_in_one_or_more": 1, "their_mean_span": "0.13 eV, or 5% of the shifts' mean size"}, "clean_face's_top_atoms'_binding_energies_in_r²SCAN_eV": ["N bonded to H and 3 Ta, 0.0 Å deep: 396.30", "Ta bonded to 6 N, 1.2 Å deep: 22.22", "N bonded to 6 Ta, 2.7 Å deep: 397.08", "Ta bonded to 6 N, 4.1 Å deep: 22.97"], "structure": {"about": "In Å, with z along the outward normal. The atoms with lines are numbered, and the rest of the species and the slab's nearest atoms follow.", "cell_ang": [[10.15, 0.0, 0.0], [-5.075, 8.79, 0.0], [0.0, 0.0, 24.0]], "atoms": ["Ta1 0.00 0.00 0.00", "Cl2 -0.96 -2.05 0.78", "N3 1.68 -0.89 0.65", "N4 0.11 0.14 -1.88", "Cl -1.98 0.96 0.93", "Cl 1.09 1.97 0.75", "H 2.50 -0.35 0.87", "H 1.63 -1.70 1.25", "H 2.55 -1.39 -1.07", "Ta 1.79 0.13 -3.28", "Ta -0.75 -1.33 -3.26", "Ta -0.75 1.59 -3.27", "H -2.56 1.64 -1.08", "H 0.12 -2.94 -1.08", "H 0.12 3.15 -1.07", "H 2.64 1.69 -1.07", "H -2.56 -1.39 -1.06", "N 0.09 0.13 -4.75", "N 2.66 -1.35 -2.09", "N 2.65 1.61 -2.08", "N 0.08 3.10 -2.08", "N -2.46 -1.34 -2.06", "N -2.48 1.62 -2.10", "N 0.11 -2.84 -2.09", "H -2.47 -4.27 -1.06", "H -4.93 0.18 -1.06"]}, "run_times": ["the ground state of a slab in VASP, in PBEsol and then RPBE and then r²SCAN (114 atoms): 2,456 s on 16 vCPUs (AMD EPYC).", "a core hole of a slab in VASP, in PBEsol and then RPBE and then r²SCAN, 4 runs (114 atoms): 3,448 to 3,708 s each on 16 vCPUs (AMD EPYC)."]}